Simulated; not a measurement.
{"formula": "BiB3O6", "space_group": "C2", "property": "the elastic constants, and the bulk, shear and Young's moduli", "method": {"name": "small strains, starting from the crystal as relaxed in vdW-DF-cx", "program": "VASP 6.6.1", "run_in": "vdW-DF-cx", "as_run": ["VASP strained the relaxed crystal, in vdW-DF-cx."], "by_quantity": ["bulk modulus: vdW-DF-cx, Hill's mean"], "in_general": "The cell is strained slightly along each independent direction, its atoms are relaxed, and the elastic constants are read from the stresses, in the ground state's own method and magnetic order. The moduli are Hill's means for a dense polycrystal at 0 K. They say how a perfect crystal gives at first, and nothing of when it yields or breaks. Our DFT code, VASP or ABINIT gives the forces and stresses, and our own scripts fit the constants to them. Outside our DFT code they also relax the atoms, and they correct VASP's stress for its cutoff."}, "notes": ["VASP strained the relaxed crystal, in vdW-DF-cx."], "caution": "Some of these results are doubtful; see the notes after them.", "structure": {"cell": {"a": 7.276, "b": 4.794, "c": 6.512, "beta": 104.43}, "sites": [["Bi", "2a", 0, 0, 0], ["B", "2b", 0, 0.6767, 0.5], ["B", "4c", 0.2486, 0.532, 0.3049], ["O", "4c", 0.0905, 0.8636, 0.6828], ["O", "4c", 0.1424, 0.4989, 0.4468], ["O", "4c", 0.2088, 0.6886, 0.1222]], "relaxed_in": "vdW-DF-cx", "starting_structure": "a measured one from the Crystallography Open Database"}, "values": {"bulk_modulus_in_GPa": 45, "shear_modulus_in_GPa": 32, "Young's_modulus_in_GPa": 78}, "notes_on_the_results": {"notes": ["Elastic constants in GPa (atoms relaxed under strains of about 1%, x along a and y in the plane of a and b): C₁₁ = 226, C₁₂ = 59.8, C₁₃ = 66.5, C₂₂ = 36.5, C₂₃ = 4.3, C₃₃ = 125, C₄₄ = 16.6, C₅₅ = 83.2, C₆₆ = 71.0, C₁₅ = −61.5, C₂₅ = 12.3, C₃₅ = −54.5, C₄₆ = −4.5.", "A polycrystal, by Hill's mean: bulk modulus 44.8 GPa, shear modulus 32.1 GPa, Young's modulus 77.7 GPa, Poisson's ratio 0.21. The crystal is so anisotropic that the mean is only a rough guide, since Reuss's and Voigt's bounds put the bulk modulus between 17.6 and 72.0 GPa and the shear modulus between 12.8 and 51.3 GPa."]}, "run_times": {"this_calculation": ["The learned potential PET-OMat, finite-difference Hessian to precondition DFT's relaxation, 9 runs (10 atoms): 9 to 12 s each on 4 vCPUs (AMD EPYC), summing to 99 s.", "VASP, vdW-DF-cx relaxation in a fixed cell for the elastic constants, 9 runs (10 atoms, 180 k-points): from 64 s (2 steps) to 5.6 min (4 steps) on 16 vCPUs (AMD EPYC), summing to 31 min.", "Together these used 8.3 vCPU-hours."]}}